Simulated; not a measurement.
{"series": "Ions by the loss of H from MH2F2, in the gas", "what_changes": "the central atom, M", "about": "These values are gathered from the members' own records, and the series may have further members that aren't given here. A pair of members is compared in the methods that have both. The methods disagree on it if two put it in opposite orders, each by more than any stated margin, and it's otherwise too close to tell if one is within that margin. Signs are counted likewise. A percentage is null where the mean size is within the margin. Agreement between methods doesn't show that they're right.", "quantities": [{"quantity": "the threshold at 0 K of dissociative attachment, with the electron on what is lost, in eV", "methods_and_checks": ["A threshold is the least energy that an electron has to bring for the parts at rest, with no barrier or resonance calculated, and a negative one means that the step gives out energy. Single points in PySCF, in a triple-zeta basis with diffuse functions (quadruple zeta for CCSD(T)), on ωB97X-D3(BJ) structures, with a shared spin–orbit shift and, unless the value is vertical, zero-point energy. A member may never have been made. Each ion has the lowest form that any start reached. Other isomers weren't searched for, and may lie lower. Thresholds of attachment aren't checked against measurements."], "members": [{"member": "e⁻ + TiH2F2 → TiHF2 + H⁻", "ωB97M-V": 1.57, "PBE0-D3(BJ)": 1.69, "r²SCAN-D4": 1.86, "B2GP-PLYP-D3(BJ)": 1.81, "CCSD(T)": 1.72}, {"member": "e⁻ + ZrH2F2 → ZrHF2 + H⁻", "ωB97M-V": 2.39, "PBE0-D3(BJ)": 2.43, "r²SCAN-D4": 2.38, "B2GP-PLYP-D3(BJ)": 2.55, "CCSD(T)": 2.43}, {"member": "e⁻ + HfH2F2 → HfHF2 + H⁻", "ωB97M-V": 2.7, "PBE0-D3(BJ)": 2.71, "r²SCAN-D4": 2.64, "B2GP-PLYP-D3(BJ)": 2.85, "CCSD(T)": 2.71}, {"member": "e⁻ + TaH2F2 → TaHF2 + H⁻", "note": "The singlet of TaHF2 lies too close to its triplet to be sure of its spin.", "ωB97M-V": 2.33, "PBE0-D3(BJ)": 2.34, "r²SCAN-D4": 2.31, "B2GP-PLYP-D3(BJ)": 2.48, "CCSD(T)": 2.32}, {"member": "e⁻ + MoH2F2 → MoHF2 + H⁻", "note": "The singlet of MoH2F2 lies too close to its triplet to be sure of its spin.", "ωB97M-V": 1.82, "PBE0-D3(BJ)": 1.91, "r²SCAN-D4": 1.97, "B2GP-PLYP-D3(BJ)": 2.01, "CCSD(T)": 1.84}, {"member": "e⁻ + WH2F2 → WHF2 + H⁻", "note": "The singlet of WH2F2 lies too close to its triplet to be sure of its spin. The doublet of WHF2 lies too close to its quartet to be sure of its spin.", "ωB97M-V": 2.25, "PBE0-D3(BJ)": 2.29, "r²SCAN-D4": 2.33, "B2GP-PLYP-D3(BJ)": 2.42, "CCSD(T)": 2.22}, {"member": "e⁻ + RuH2F2 → RuHF2 + H⁻", "ωB97M-V": 1.61, "PBE0-D3(BJ)": 1.73, "r²SCAN-D4": 1.83, "B2GP-PLYP-D3(BJ)": 1.84, "CCSD(T)": 1.69}, {"member": "e⁻ + IrH2F2 → IrHF2 + H⁻", "ωB97M-V": 1.77, "PBE0-D3(BJ)": 1.91, "r²SCAN-D4": 1.87, "B2GP-PLYP-D3(BJ)": 2.0, "CCSD(T)": 1.83}, {"member": "e⁻ + CH2F2 → CHF2 + H⁻", "ωB97M-V": 3.53, "PBE0-D3(BJ)": 3.53, "r²SCAN-D4": 3.38, "B2GP-PLYP-D3(BJ)": 3.7, "CCSD(T)": 3.6}, {"member": "e⁻ + SiH2F2 → SiHF2 + H⁻", "ωB97M-V": 3.33, "PBE0-D3(BJ)": 3.28, "r²SCAN-D4": 3.19, "B2GP-PLYP-D3(BJ)": 3.49, "CCSD(T)": 3.39}, {"member": "e⁻ + GeH2F2 → GeHF2 + H⁻", "ωB97M-V": 2.73, "PBE0-D3(BJ)": 2.81, "r²SCAN-D4": 2.71, "B2GP-PLYP-D3(BJ)": 2.98, "CCSD(T)": 2.9}, {"member": "e⁻ + SnH2F2 → SnHF2 + H⁻", "ωB97M-V": 2.32, "PBE0-D3(BJ)": 2.37, "r²SCAN-D4": 2.25, "B2GP-PLYP-D3(BJ)": 2.5, "CCSD(T)": 2.42}], "agreement": {"margin": 0.05, "all methods": {"on_each_member's_sign": {"agree": 12, "disagree": 0}, "on_each_pair's_order": {"agree": 56, "disagree": 2, "too_close_to_tell": 8}}, "PBE0-D3(BJ) against ωB97M-V": {"on_each_member's_sign": {"agree": 12, "disagree": 0}, "on_each_pair's_order": {"agree": 61, "disagree": 0, "too_close_to_tell": 5}, "mean_difference": 0.0542, "mean_absolute_difference_as_percent_of_the_mean_size": 2.6, "mean_absolute_difference_in_changes_between_members_as_percent_of_their_mean_size": 9.2}, "r²SCAN-D4 against ωB97M-V": {"on_each_member's_sign": {"agree": 12, "disagree": 0}, "on_each_pair's_order": {"agree": 57, "disagree": 1, "too_close_to_tell": 8}, "mean_difference": 0.0308, "mean_absolute_difference_as_percent_of_the_mean_size": 4.6, "mean_absolute_difference_in_changes_between_members_as_percent_of_their_mean_size": 22.1}, "B2GP-PLYP-D3(BJ) against ωB97M-V": {"on_each_member's_sign": {"agree": 12, "disagree": 0}, "on_each_pair's_order": {"agree": 61, "disagree": 0, "too_close_to_tell": 5}, "mean_difference": 0.19, "mean_absolute_difference_as_percent_of_the_mean_size": 8.0, "mean_absolute_difference_in_changes_between_members_as_percent_of_their_mean_size": 5.8}, "CCSD(T) against ωB97M-V": {"on_each_member's_sign": {"agree": 12, "disagree": 0}, "on_each_pair's_order": {"agree": 61, "disagree": 0, "too_close_to_tell": 5}, "mean_difference": 0.06, "mean_absolute_difference_as_percent_of_the_mean_size": 2.8, "mean_absolute_difference_in_changes_between_members_as_percent_of_their_mean_size": 9.6}}}, {"quantity": "the threshold at 0 K of dissociative ionisation, in eV", "methods_and_checks": ["A threshold is the least energy that an electron has to bring for the parts at rest, with no barrier or resonance calculated, and a negative one means that the step gives out energy. Single points in PySCF, in a triple-zeta basis with diffuse functions (quadruple zeta for CCSD(T)), on ωB97X-D3(BJ) structures, with a shared spin–orbit shift and, unless the value is vertical, zero-point energy. A member may never have been made. Each ion has the lowest form that any start reached. Other isomers weren't searched for, and may lie lower. The check that follows covers only the members that are marked as within it. On 16 measured thresholds of dissociative ionisation (of halomethanes, three hydrides and three carbonyls), ωB97M-V is off by a mean of 0.25 eV (2.1%), which passes the limit of 3% that was set beforehand, as do its trends."], "members": [{"member": "e⁻ + TiH2F2 → TiHF2⁺ + H + 2 e⁻", "ωB97M-V": 11.38, "PBE0-D3(BJ)": 11.26, "r²SCAN-D4": 11.25, "B2GP-PLYP-D3(BJ)": 11.31, "CCSD(T)": 11.4}, {"member": "e⁻ + ZrH2F2 → ZrHF2⁺ + H + 2 e⁻", "ωB97M-V": 10.84, "PBE0-D3(BJ)": 10.73, "r²SCAN-D4": 10.73, "B2GP-PLYP-D3(BJ)": 10.79, "CCSD(T)": 10.87}, {"member": "e⁻ + HfH2F2 → HfHF2⁺ + H + 2 e⁻", "ωB97M-V": 11.12, "PBE0-D3(BJ)": 10.99, "r²SCAN-D4": 11.04, "B2GP-PLYP-D3(BJ)": 11.05, "CCSD(T)": 11.11}, {"member": "e⁻ + TaH2F2 → TaHF2⁺ + H + 2 e⁻", "ωB97M-V": 11.21, "PBE0-D3(BJ)": 11.09, "r²SCAN-D4": 11.1, "B2GP-PLYP-D3(BJ)": 11.09, "CCSD(T)": 11.2}, {"member": "e⁻ + MoH2F2 → MoHF2⁺ + H + 2 e⁻", "note": "The singlet of MoH2F2 lies too close to its triplet to be sure of its spin.", "ωB97M-V": 11.61, "PBE0-D3(BJ)": 11.54, "r²SCAN-D4": 11.55, "B2GP-PLYP-D3(BJ)": 11.5, "CCSD(T)": 11.56}, {"member": "e⁻ + WH2F2 → WHF2⁺ + H + 2 e⁻", "note": "The singlet of WH2F2 lies too close to its triplet to be sure of its spin.", "ωB97M-V": 11.22, "PBE0-D3(BJ)": 11.1, "r²SCAN-D4": 11.13, "B2GP-PLYP-D3(BJ)": 11.07, "CCSD(T)": 11.13}, {"member": "e⁻ + RuH2F2 → RuHF2⁺ + H + 2 e⁻", "ωB97M-V": 12.94, "PBE0-D3(BJ)": 12.86, "r²SCAN-D4": 12.84, "B2GP-PLYP-D3(BJ)": 12.92, "CCSD(T)": 13.06}, {"member": "e⁻ + IrH2F2 → IrHF2⁺ + H + 2 e⁻", "ωB97M-V": 12.96, "PBE0-D3(BJ)": 12.78, "r²SCAN-D4": 12.74, "B2GP-PLYP-D3(BJ)": 12.92, "CCSD(T)": 13.0}, {"member": "e⁻ + CH2F2 → CHF2⁺ + H + 2 e⁻", "note": "It's within the check.", "ωB97M-V": 12.89, "PBE0-D3(BJ)": 12.9, "r²SCAN-D4": 12.88, "B2GP-PLYP-D3(BJ)": 12.92, "CCSD(T)": 12.99}, {"member": "e⁻ + SiH2F2 → SiHF2⁺ + H + 2 e⁻", "ωB97M-V": 12.36, "PBE0-D3(BJ)": 12.37, "r²SCAN-D4": 12.41, "B2GP-PLYP-D3(BJ)": 12.36, "CCSD(T)": 12.46}, {"member": "e⁻ + GeH2F2 → GeHF2⁺ + H + 2 e⁻", "ωB97M-V": 12.45, "PBE0-D3(BJ)": 12.42, "r²SCAN-D4": 12.48, "B2GP-PLYP-D3(BJ)": 12.44, "CCSD(T)": 12.54}, {"member": "e⁻ + SnH2F2 → SnHF2⁺ + H + 2 e⁻", "ωB97M-V": 12.01, "PBE0-D3(BJ)": 11.92, "r²SCAN-D4": 11.96, "B2GP-PLYP-D3(BJ)": 11.96, "CCSD(T)": 12.05}], "agreement": {"margin": 0.05, "all methods": {"on_each_member's_sign": {"agree": 12, "disagree": 0}, "on_each_pair's_order": {"agree": 59, "disagree": 1, "too_close_to_tell": 6}}, "PBE0-D3(BJ) against ωB97M-V": {"on_each_member's_sign": {"agree": 12, "disagree": 0}, "on_each_pair's_order": {"agree": 61, "disagree": 1, "too_close_to_tell": 4}, "mean_difference": -0.0858, "mean_absolute_difference_as_percent_of_the_mean_size": 0.7, "mean_absolute_difference_in_changes_between_members_as_percent_of_their_mean_size": 7.2}, "r²SCAN-D4 against ωB97M-V": {"on_each_member's_sign": {"agree": 12, "disagree": 0}, "on_each_pair's_order": {"agree": 62, "disagree": 1, "too_close_to_tell": 3}, "mean_difference": -0.0733, "mean_absolute_difference_as_percent_of_the_mean_size": 0.7, "mean_absolute_difference_in_changes_between_members_as_percent_of_their_mean_size": 9.1}, "B2GP-PLYP-D3(BJ) against ωB97M-V": {"on_each_member's_sign": {"agree": 12, "disagree": 0}, "on_each_pair's_order": {"agree": 60, "disagree": 0, "too_close_to_tell": 6}, "mean_difference": -0.055, "mean_absolute_difference_as_percent_of_the_mean_size": 0.5, "mean_absolute_difference_in_changes_between_members_as_percent_of_their_mean_size": 6.7}, "CCSD(T) against ωB97M-V": {"on_each_member's_sign": {"agree": 12, "disagree": 0}, "on_each_pair's_order": {"agree": 61, "disagree": 0, "too_close_to_tell": 5}, "mean_difference": 0.0317, "mean_absolute_difference_as_percent_of_the_mean_size": 0.5, "mean_absolute_difference_in_changes_between_members_as_percent_of_their_mean_size": 8.2}}}, {"quantity": "the threshold at 0 K of dissociative attachment, with the electron on what remains, in eV", "methods_and_checks": ["A threshold is the least energy that an electron has to bring for the parts at rest, with no barrier or resonance calculated, and a negative one means that the step gives out energy. Single points in PySCF, in a triple-zeta basis with diffuse functions (quadruple zeta for CCSD(T)), on ωB97X-D3(BJ) structures, with a shared spin–orbit shift and, unless the value is vertical, zero-point energy. A member may never have been made. Each ion has the lowest form that any start reached. Other isomers weren't searched for, and may lie lower. Thresholds of attachment aren't checked against measurements."], "members": [{"member": "e⁻ + TiH2F2 → TiHF2⁻ + H", "ωB97M-V": 1.19, "PBE0-D3(BJ)": 1.12, "r²SCAN-D4": 1.48, "B2GP-PLYP-D3(BJ)": 1.26, "CCSD(T)": 1.37}, {"member": "e⁻ + ZrH2F2 → ZrHF2⁻ + H", "ωB97M-V": 2.33, "PBE0-D3(BJ)": 2.21, "r²SCAN-D4": 2.2, "B2GP-PLYP-D3(BJ)": 2.25, "CCSD(T)": 2.22}, {"member": "e⁻ + HfH2F2 → HfHF2⁻ + H", "ωB97M-V": 2.6, "PBE0-D3(BJ)": 2.5, "r²SCAN-D4": 2.59, "B2GP-PLYP-D3(BJ)": 2.48, "CCSD(T)": 2.43}, {"member": "e⁻ + TaH2F2 → TaHF2⁻ + H", "ωB97M-V": 2.25, "PBE0-D3(BJ)": 2.19, "r²SCAN-D4": 2.25, "B2GP-PLYP-D3(BJ)": 2.15, "CCSD(T)": 2.08}, {"member": "e⁻ + MoH2F2 → MoHF2⁻ + H", "note": "The singlet of MoH2F2 lies too close to its triplet to be sure of its spin.", "ωB97M-V": 1.25, "PBE0-D3(BJ)": 1.17, "r²SCAN-D4": 1.35, "B2GP-PLYP-D3(BJ)": 1.19, "CCSD(T)": 1.16}, {"member": "e⁻ + WH2F2 → WHF2⁻ + H", "note": "The singlet of WH2F2 lies too close to its triplet to be sure of its spin. The singlet of WHF2⁻ lies too close to its triplet to be sure of its spin.", "ωB97M-V": 1.82, "PBE0-D3(BJ)": 1.86, "r²SCAN-D4": 1.96, "B2GP-PLYP-D3(BJ)": 1.76, "CCSD(T)": 1.71}, {"member": "e⁻ + RuH2F2 → RuHF2⁻ + H", "ωB97M-V": 0.35, "PBE0-D3(BJ)": 0.47, "r²SCAN-D4": 0.69, "B2GP-PLYP-D3(BJ)": 0.4, "CCSD(T)": 0.42}, {"member": "e⁻ + IrH2F2 → IrHF2⁻ + H", "ωB97M-V": 0.1, "PBE0-D3(BJ)": 0.19, "r²SCAN-D4": 0.35, "B2GP-PLYP-D3(BJ)": 0.07, "CCSD(T)": 0.1}, {"member": "e⁻ + CH2F2 → CHF2⁻ + H", "ωB97M-V": 3.54, "PBE0-D3(BJ)": 3.64, "r²SCAN-D4": 3.59, "B2GP-PLYP-D3(BJ)": 3.61, "CCSD(T)": 3.61}, {"member": "e⁻ + SiH2F2 → SiHF2⁻ + H", "ωB97M-V": 2.27, "PBE0-D3(BJ)": 2.25, "r²SCAN-D4": 2.36, "B2GP-PLYP-D3(BJ)": 2.4, "CCSD(T)": 2.41}, {"member": "e⁻ + GeH2F2 → GeHF2⁻ + H", "ωB97M-V": 0.83, "PBE0-D3(BJ)": 0.85, "r²SCAN-D4": 0.88, "B2GP-PLYP-D3(BJ)": 0.92, "CCSD(T)": 0.99}, {"member": "e⁻ + SnH2F2 → SnHF2⁻ + H", "ωB97M-V": 0.08, "PBE0-D3(BJ)": 0.04, "r²SCAN-D4": 0.06, "B2GP-PLYP-D3(BJ)": 0.0, "CCSD(T)": 0.11}], "agreement": {"margin": 0.05, "all methods": {"on_each_member's_sign": {"agree": 11, "disagree": 0, "too_close_to_tell": 1}, "on_each_pair's_order": {"agree": 60, "disagree": 2, "too_close_to_tell": 4}}, "PBE0-D3(BJ) against ωB97M-V": {"on_each_member's_sign": {"agree": 11, "disagree": 0, "too_close_to_tell": 1}, "on_each_pair's_order": {"agree": 61, "disagree": 0, "too_close_to_tell": 5}, "mean_difference": -0.01, "mean_absolute_difference_as_percent_of_the_mean_size": 4.6, "mean_absolute_difference_in_changes_between_members_as_percent_of_their_mean_size": 7.5}, "r²SCAN-D4 against ωB97M-V": {"on_each_member's_sign": {"agree": 12, "disagree": 0}, "on_each_pair's_order": {"agree": 61, "disagree": 2, "too_close_to_tell": 3}, "mean_difference": 0.0958, "mean_absolute_difference_as_percent_of_the_mean_size": 7.9, "mean_absolute_difference_in_changes_between_members_as_percent_of_their_mean_size": 12.5}, "B2GP-PLYP-D3(BJ) against ωB97M-V": {"on_each_member's_sign": {"agree": 11, "disagree": 0, "too_close_to_tell": 1}, "on_each_pair's_order": {"agree": 62, "disagree": 2, "too_close_to_tell": 2}, "mean_difference": -0.01, "mean_absolute_difference_as_percent_of_the_mean_size": 5.1, "mean_absolute_difference_in_changes_between_members_as_percent_of_their_mean_size": 7.8}, "CCSD(T) against ωB97M-V": {"on_each_member's_sign": {"agree": 12, "disagree": 0}, "on_each_pair's_order": {"agree": 61, "disagree": 2, "too_close_to_tell": 3}, "mean_difference": 0.0, "mean_absolute_difference_as_percent_of_the_mean_size": 7.0, "mean_absolute_difference_in_changes_between_members_as_percent_of_their_mean_size": 11.7}}}]}